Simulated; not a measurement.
{"formula": "GaAlSb2", "space_group": "R3m", "property": "point defect", "of": {"defect": "Ga on Al's site"}, "method": {"name": "HSE06 supercell at one k-point, with the atoms held where r²SCAN+rVV10 left them after a search in PBEsol, and corrected for its size", "program": "VASP 6.6.1, with our DFT code for the band gap and the permittivities, and pydefect 0.10.1 for the correction", "known_error": "This sort of defect wasn't checked systematically, but donors' levels deeper than 0.1 eV were 0.3 eV from measured ones on average, and anion vacancies' 0.5 eV."}, "notes": ["Charges from +2 to −2 were calculated, in a supercell of 48 atoms whose images lie 11.5 Å apart. There, at one mean-value k-point, away from Γ, VASP relaxed twelve defect structures with PBEsol, and then, with r²SCAN+rVV10, the best at each charge that the defect held. A relaxation stops, often at its first step in the second functional, once it is predicted to gain under 4 meV more in the first or 8 meV in the second, and that gain is counted. One that runs out of steps may have up to 50 meV left. The size correction (after Kumagai and Oba) uses a static permittivity of 13.6 to 13.8 by axis.", "An electron that might trap itself beside it wasn't sought. Only the nearest neighbours are listed, so longer bonds may be left out.", "The remaining notes are on the crystal's structure and ground state.", "Without spin–orbit coupling, a narrow gap in r²SCAN+rVV10 of a compound of Sb, Te, Hg or Tl can be too wide as well as too narrow.", "With spin–orbit coupling a gap in r²SCAN+rVV10 is usually too narrow, so it needn't be nearer the real one than the gap without."], "structure": {"cell": {"a": 4.338, "c": 21.234}, "sites": [["Ga", "3a", 0, 0, 0], ["Al", "3a", 0, 0, 0.4997], ["Sb", "3a", 0, 0, 0.1246], ["Sb", "3a", 0, 0, 0.6253]], "relaxed_in": "r²SCAN+rVV10", "starting_structure": "a calculated one from the Materials Project"}, "values": {"host_band_gap_eV": 1.05, "stable_charges": [0], "transition_levels": []}, "ground_state": {"method": "r²SCAN+rVV10", "program": "our DFT code", "energy_above_hull_meV_per_atom": 3, "magnetic_order": "none"}, "notes_on_the_results": {"notes": ["VASP then ran HSE06 on one of the defect's structures and on the perfect cell, with the atoms held. Those are the states that were stable in r²SCAN or might become so, and the hybrid hasn't tested any other charge. The valence-band top is the perfect cell's highest level, moved by r²SCAN's step from its k-point to the true top, and the gap of 1.0 eV is HSE06's by our DFT code. These values leave out spin–orbit coupling, which narrows the ground state's gap by 0.21 eV.", "The defect is neutral at every Fermi level, with no level found in the gap. No positive state was found to be stable in the gap. No negative state was found to be stable in the gap.", "Counting from the valence-band top, the study from r²SCAN+rVV10's energies, in the same gap, has no level in the gap.", "At a charge of 0, it has 4 Sb at 2.65 Å, where Al had 4 Sb at 2.66 Å."]}, "run_times": {"this_property": ["Our DFT code, r²SCAN single point, 2 runs (4 atoms): 5 s (108 k-points) and 8 s (392 k-points) on 4 vCPUs (AMD EPYC).", "Our DFT code, r²SCAN single point with band energies, 4 runs (4 atoms, 196 k-points): from 6 s (bands at 4 k-points) to 12 s (bands at 98 k-points) on 4 vCPUs, summing to 32 s.", "Our DFT code, HSE06 single point with band energies (4 atoms, 108 k-points, bands at 1 k-point): 20 s on 16 vCPUs (AMD EPYC).", "Our DFT code, r²SCAN DFPT Γ-point phonons, permittivity and Born charges with their ground state (4 atoms, 392 k-points, further k-points of its own for the field's response): 2.6 min on 4 vCPUs (Intel Xeon 6975P-C).", "pydefect, finite-size charge corrections, 11 runs: 2 s each on 4 vCPUs (Intel Xeon), summing to 22 s.", "Its runs, timed or not, include those on the perfect crystal, and the semilocal search for the defect's structures."]}}